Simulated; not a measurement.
{"material": "amorphous SiO₂/largely crystalline HfO₂ with an oxide layer of Ti, at 10.9×10¹⁴ cations/cm²", "family": "thinner and thicker dipole layers between amorphous silica and largely crystalline hafnia", "design": {"dopant": "Ti", "codopant": null, "share": 50, "cations": 12}, "added_cations_1e14_per_cm2": {"Ti": 10.88}, "method": "Learned potentials made this structure. NEP89 quenched the two films, and PET-MAD relaxed them, and then, with every mass set to 25 u, melted the middle of the stack at 5000 K, held it at 3200 K for 4.5 ps, cooled it to 1400 K in 9 ps and then to 100 K, and relaxed it. r²SCAN at 500 eV (PAW, Γ point, dipole correction) then relaxed it for up to 12 steps, towards 0.12 eV/Å. Atoms tagged 0 stayed where the potentials put them, and those tagged 2 moved as one body. The undoped stacks' and crystalline oxides' values were calculated beforehand in the DFT code, with the same PAW files. A threshold shift is the vacuum step of a blank, which is the same stack with a layer of HfO₂, less this stack's. The blank's layer has as many cations as this one. What HSE06 adds to the blank is taken from a blank with eight. No cell was tested for whether bonds still join the silica to the hafnia.", "check_against_measurements": "At this dose the method failed its check. With La, Al and Y, mean shifts from the blank were 0.37 V off, where predicting no shift gives 0.29, though the three came out in the measured order. From the stack with no layer, which wasn't the check's zero, they were 0.20 V off. The measured values were interpolated or scaled from other doses, and the other elements and quantities are unchecked at this one. Measured with Ti alone, in other stacks: about +0.25 V for 1 nm of its oxide (Maeng et al., Applied Physics Letters 96, 082905, 2010).", "limits": "There is no silicon channel, gate metal or fixed charge, and the layer was put at the interface by hand. The potentials have no explicit long-range electrostatics. PET-MAD's energies favour large dipoles more than r²SCAN's do, so it probably exaggerates differences between layers. The slab's free faces can set its gap. The melt's height is fixed by an assumed volume for each oxide, which the added thickness mostly repeats.", "note": "This is one small glass. Its step scatters from glass to glass by 0.6 to 1.2 V, depending on the layer, so only the mean of many is a prediction. A state's shares are as the DFT code divides it among the atoms, and another division would give other shares.", "zero_of_the_shifts": "The blank only adds HfO₂ to HfO₂, which should shift nothing, yet its vacuum step lies 0.41 ± 0.05 V from that of the stack with no layer, for an unknown cause. So the zero of these shifts is unsure by about that much, and those from the blank were mostly more negative than the measured ones. This layer's mean shift is negative from the blank and positive from the stack with no layer, so the calculation doesn't show which way it moves a threshold.", "threshold_shift_of_all_cells_V": {"mean": -0.198, "standard_error": 0.073, "cells": 126, "mean_from_the_stack_with_no_layer": 0.211}, "r2SCAN": {"vacuum_step_hafnia_less_silica_eV": -1.671, "slab_gap_eV": 3.268, "highest_filled_state_shares": {"Si": 0.03, "O": 0.96, "Hf": 0.0, "Ti": 0.01}, "lowest_empty_state_shares": {"Si": 0.0, "O": 0.17, "Hf": 0.01, "Ti": 0.81}, "threshold_shift_V": 0.067, "largest_force_left_eV_per_angstrom": 0.063, "dopants": {"Ti": {"effective_coordination_number": 4.26, "oxygen_bond_angstrom": 1.862, "share_of_its_oxygens_on_Si": 0.38, "share_of_its_oxygens_on_Hf": 0.32}}, "Si_O_Si_bridges": 41, "oxygens_on_one_Si": 14, "O_O_bonds": 0}, "structure_from_the_learned_potentials": {"cell_angstrom": [10.5, 10.5, 30.0], "elements": "Si Si Si O Si O Si O O O O Si Si Si Si O O Si O Si Si O O Si O Si O O Si O O Si O Si O Si Si O Si Si Si O O O O O O O O Si O O O O Si O O O O O O O O O O O O O O O O O O Hf Hf O O O O O O O O O Hf O O O O O O O O Hf O O O Hf O Hf O O Hf O Hf Hf Hf O O O Hf O O Hf Hf O O Hf O O Hf Hf O O O Hf Hf O O Hf Hf O Hf O O O O Hf Hf O O Hf O O O O O O Ti O O Ti O O O Ti O Ti O Ti O O O O O Ti O O Ti O Ti Ti Ti O O O O Ti O Ti", "tags": "101111000111011101011101101001101000010001110000010101001001000001010111211112112111222122212111221211221122222222112222112121111211212112121221111111111111111111111111111111111111", "positions_angstrom": [[3.289, 8.237, 12.467], [4.583, 10.281, 6.154], [5.524, 6.298, 11.175], [8.915, 4.54, 12.576], [4.076, 5.587, 16.324], [4.36, 1.394, 14.235], [7.96, 3.932, 8.54], [3.571, 0.845, 5.396], [2.392, 4.998, 7.658], [2.26, 4.954, 12.47], [5.908, 6.893, 9.711], [7.225, 6.972, 13.739], [2.43, 1.911, 5.913], [3.188, 0.375, 13.754], [4.536, 3.268, 10.407], [3.004, 0.616, 9.805], [4.439, 0.126, 7.757], [2.044, 4.717, 10.884], [9.932, 1.533, 7.412], [9.348, 4.809, 11.024], [9.633, 10.31, 10.847], [4.379, 7.246, 11.806], [4.771, 2.489, 8.935], [2.176, 0.118, 11.069], [5.18, 4.726, 10.815], [3.667, 1.329, 8.559], [2.766, 5.873, 9.942], [2.744, 3.464, 5.485], [8.448, 7.494, 6.711], [7.516, 5.731, 14.798], [9.965, 1.77, 14.339], [3.612, 7.319, 6.441], [2.282, 7.413, 13.392], [7.721, 10.218, 5.972], [0.664, 5.128, 5.792], [2.115, 6.365, 8.49], [6.062, 6.389, 8.18], [0.619, 0.413, 10.865], [2.249, 4.91, 6.033], [8.604, 1.15, 8.266], [9.87, 1.815, 5.809], [2.912, 3.39, 10.511], [8.646, 7.804, 13.778], [8.359, 3.878, 10.11], [9.361, 3.34, 5.471], [0.924, 1.578, 5.344], [7.606, 2.42, 8.081], [9.434, 7.773, 7.989], [8.337, 8.736, 5.67], [9.825, 7.417, 9.51], [4.711, 6.505, 7.319], [2.664, 0.964, 12.34], [7.852, 10.403, 7.585], [5.156, 2.248, 11.508], [9.651, 4.77, 6.215], [9.295, 4.494, 7.787], [0.74, 6.78, 9.19], [6.132, 10.405, 5.627], [3.072, 6.178, 5.385], [9.056, 6.315, 10.427], [4.128, 8.732, 5.855], [7.008, 7.414, 7.405], [8.808, 6.131, 5.88], [6.715, 4.896, 8.169], [2.352, 7.602, 7.451], [9.734, 8.782, 10.351], [8.712, 0.802, 5.229], [3.944, 9.437, 13.408], [2.51, 1.845, 7.54], [8.832, 0.758, 9.805], [6.748, 6.452, 12.264], [0.434, 4.481, 10.734], [8.596, 1.702, 24.698], [3.081, 7.008, 20.648], [8.288, 10.424, 20.623], [1.487, 4.196, 15.137], [2.077, 1.726, 16.654], [8.565, 3.453, 22.743], [4.672, 3.5, 19.339], [0.638, 6.821, 15.232], [0.911, 8.688, 24.771], [4.439, 8.724, 21.068], [7.149, 5.079, 20.607], [8.108, 3.248, 15.666], [4.72, 5.19, 23.227], [8.599, 8.694, 24.707], [8.563, 10.441, 22.751], [8.585, 7.709, 16.465], [5.84, 3.444, 22.931], [3.35, 1.695, 24.709], [8.568, 6.952, 22.742], [4.441, 1.595, 21.004], [0.595, 6.946, 22.942], [3.088, 3.418, 20.622], [1.966, 5.191, 20.849], [9.66, 5.194, 21.124], [3.351, 8.685, 24.698], [7.309, 6.943, 24.324], [1.907, 1.692, 20.839], [9.976, 5.198, 23.229], [7.156, 1.713, 20.887], [4.475, 6.986, 19.189], [7.304, 3.448, 24.324], [3.316, 6.924, 22.749], [8.345, 6.919, 20.617], [3.04, 10.44, 20.636], [9.976, 8.693, 23.24], [3.31, 10.447, 22.753], [3.311, 3.434, 22.744], [3.349, 5.181, 24.704], [9.976, 1.696, 23.236], [0.909, 1.696, 24.766], [0.906, 5.196, 24.761], [7.307, 10.445, 24.332], [5.78, 8.687, 19.235], [6.116, 8.489, 17.139], [0.588, 3.446, 22.945], [2.06, 10.442, 24.341], [6.16, 8.691, 24.755], [0.589, 10.443, 22.958], [8.292, 3.366, 20.663], [5.584, 5.29, 19.336], [6.155, 5.194, 24.753], [7.033, 10.357, 14.881], [8.596, 5.202, 24.694], [0.482, 5.223, 19.482], [5.704, 1.615, 19.29], [6.889, 10.447, 19.084], [10.21, 2.161, 17.174], [2.059, 6.938, 24.334], [0.421, 8.756, 19.313], [1.874, 8.749, 20.778], [4.719, 1.695, 23.233], [9.722, 10.456, 19.165], [6.157, 1.701, 24.756], [9.716, 1.708, 21.041], [9.664, 8.713, 21.078], [4.727, 8.689, 23.231], [0.453, 1.687, 19.324], [5.835, 10.445, 22.947], [3.162, 6.921, 16.613], [2.06, 3.442, 24.332], [5.841, 6.94, 22.933], [4.451, 5.286, 21.087], [1.71, 3.394, 19.01], [6.022, 7.79, 14.468], [0.673, 5.187, 17.426], [4.79, 1.667, 17.457], [3.458, 0.557, 17.335], [4.321, 10.277, 19.022], [0.576, 8.518, 17.23], [1.717, 3.62, 16.799], [7.261, 2.924, 18.617], [1.848, 0.216, 14.642], [5.977, 3.918, 13.688], [7.795, 3.974, 13.998], [1.736, 6.96, 19.006], [5.725, 9.254, 15.536], [7.495, 2.005, 13.355], [8.608, 3.334, 17.392], [3.902, 5.446, 14.718], [2.47, 9.034, 11.297], [9.772, 10.009, 15.255], [4.052, 9.886, 16.128], [5.546, 5.61, 17.046], [0.443, 0.983, 15.568], [9.682, 3.527, 19.189], [9.771, 6.971, 19.239], [1.391, 6.922, 17.003], [7.162, 8.613, 20.757], [9.766, 8.111, 15.227], [2.185, 5.688, 14.087], [5.649, 2.239, 13.231], [8.318, 5.163, 17.434], [7.021, 6.907, 18.88], [1.798, 0.085, 18.851], [3.352, 4.334, 17.061], [7.304, 6.533, 16.946], [8.939, 10.366, 12.318], [8.548, 0.53, 13.953]]}, "structure_after_r2SCAN": {"cell_angstrom": [10.5, 10.5, 30.0], "elements": "Si Si Si O Si O Si O O O O Si Si Si Si O O Si O Si Si O O Si O Si O O Si O O Si O Si O Si Si O Si Si Si O O O O O O O O Si O O O O Si O O O O O O O O O O O O O O O O O O Hf Hf O O O O O O O O O Hf O O O O O O O O Hf O O O Hf O Hf O O Hf O Hf Hf Hf O O O Hf O O Hf Hf O O Hf O O Hf Hf O O O Hf Hf O O Hf Hf O Hf O O O O Hf Hf O O Hf O O O O O O Ti O O Ti O O O Ti O Ti O Ti O O O O O Ti O O Ti O Ti Ti Ti O O O O Ti O Ti", "tags": "101111000111011101011101101001101000010001110000010101001001000001010111211112112111222122212111221211221122222222112222112121111211212112121221111111111111111111111111111111111111", "positions_angstrom": [[3.451, 8.224, 12.436], [4.583, 10.281, 6.154], [5.623, 6.243, 11.156], [9.094, 4.52, 12.522], [4.272, 5.565, 16.125], [4.549, 1.348, 14.201], [7.96, 3.932, 8.54], [3.571, 0.845, 5.396], [2.392, 4.998, 7.658], [2.216, 5.031, 12.386], [5.944, 6.894, 9.707], [7.432, 6.914, 13.622], [2.43, 1.911, 5.913], [3.394, 0.309, 13.724], [4.588, 3.244, 10.409], [3.005, 0.632, 9.805], [4.439, 0.126, 7.757], [2.078, 4.705, 10.817], [9.932, 1.533, 7.412], [9.429, 4.775, 10.946], [9.689, 10.293, 10.824], [4.492, 7.164, 11.829], [4.771, 2.489, 8.935], [2.258, 0.083, 11.089], [5.26, 4.687, 10.793], [3.667, 1.329, 8.559], [2.819, 5.867, 9.907], [2.744, 3.464, 5.485], [8.448, 7.494, 6.711], [7.68, 5.692, 14.708], [10.226, 1.708, 14.203], [3.612, 7.319, 6.441], [2.43, 7.49, 13.414], [7.721, 10.218, 5.972], [0.664, 5.128, 5.792], [2.115, 6.365, 8.49], [6.062, 6.389, 8.18], [0.686, 0.339, 10.952], [2.249, 4.91, 6.033], [8.604, 1.15, 8.266], [9.87, 1.815, 5.809], [2.972, 3.376, 10.556], [8.878, 7.699, 13.621], [8.371, 3.859, 10.105], [9.361, 3.34, 5.471], [0.924, 1.578, 5.344], [7.606, 2.42, 8.081], [9.434, 7.773, 7.989], [8.337, 8.736, 5.67], [9.839, 7.413, 9.498], [4.711, 6.505, 7.319], [2.787, 0.914, 12.353], [7.852, 10.403, 7.585], [5.239, 2.207, 11.478], [9.651, 4.77, 6.215], [9.295, 4.494, 7.787], [0.776, 6.815, 9.221], [6.132, 10.405, 5.627], [3.072, 6.178, 5.385], [9.099, 6.284, 10.395], [4.128, 8.732, 5.855], [7.008, 7.414, 7.405], [8.808, 6.131, 5.88], [6.715, 4.896, 8.169], [2.352, 7.602, 7.451], [9.748, 8.771, 10.336], [8.712, 0.802, 5.229], [4.193, 9.416, 13.318], [2.51, 1.845, 7.54], [8.908, 0.765, 9.796], [6.894, 6.358, 12.189], [0.487, 4.42, 10.581], [8.734, 1.652, 24.499], [3.256, 6.955, 20.453], [8.46, 10.37, 20.426], [1.705, 4.165, 15.003], [2.286, 1.711, 16.486], [8.704, 3.403, 22.545], [4.883, 3.441, 19.16], [0.783, 6.713, 15.102], [1.049, 8.638, 24.572], [4.603, 8.678, 20.874], [7.318, 5.006, 20.384], [8.343, 3.157, 15.509], [4.858, 5.141, 23.029], [8.737, 8.645, 24.508], [8.701, 10.392, 22.553], [8.793, 7.663, 16.3], [5.978, 3.394, 22.732], [3.488, 1.645, 24.511], [8.706, 6.903, 22.543], [4.602, 1.543, 20.812], [0.734, 6.897, 22.743], [3.274, 3.363, 20.424], [2.139, 5.129, 20.678], [9.819, 5.141, 20.929], [3.489, 8.636, 24.499], [7.448, 6.894, 24.125], [2.07, 1.635, 20.66], [10.114, 5.149, 23.03], [7.311, 1.658, 20.712], [4.644, 6.947, 18.99], [7.442, 3.398, 24.125], [3.454, 6.874, 22.551], [8.509, 6.856, 20.414], [3.216, 10.39, 20.439], [10.114, 8.644, 23.042], [3.448, 10.398, 22.554], [3.449, 3.385, 22.545], [3.487, 5.132, 24.505], [10.114, 1.646, 23.037], [1.047, 1.647, 24.567], [1.044, 5.147, 24.563], [7.445, 10.396, 24.133], [5.962, 8.636, 19.054], [6.337, 8.439, 16.976], [0.726, 3.396, 22.746], [2.198, 10.392, 24.142], [6.298, 8.642, 24.557], [0.727, 10.394, 22.759], [8.453, 3.299, 20.468], [5.75, 5.248, 19.126], [6.293, 5.145, 24.554], [7.22, 10.412, 14.82], [8.734, 5.153, 24.496], [0.66, 5.162, 19.318], [5.885, 1.552, 19.102], [7.08, 10.391, 18.894], [10.406, 2.054, 17.024], [2.197, 6.888, 24.136], [0.594, 8.695, 19.136], [2.043, 8.704, 20.584], [4.857, 1.646, 23.035], [9.915, 10.396, 18.983], [6.295, 1.651, 24.558], [9.872, 1.651, 20.845], [9.828, 8.658, 20.881], [4.865, 8.64, 23.032], [0.638, 1.625, 19.144], [5.973, 10.395, 22.748], [3.336, 6.888, 16.416], [2.198, 3.392, 24.134], [5.98, 6.891, 22.734], [4.619, 5.242, 20.877], [1.912, 3.338, 18.828], [6.274, 7.799, 14.33], [0.854, 5.127, 17.269], [4.978, 1.605, 17.266], [3.637, 0.501, 17.153], [4.518, 10.238, 18.839], [0.773, 8.46, 17.057], [1.949, 3.588, 16.646], [7.481, 2.812, 18.425], [2.076, 0.058, 14.631], [6.124, 3.859, 13.64], [7.957, 3.924, 13.888], [1.914, 6.892, 18.84], [5.94, 9.237, 15.406], [7.694, 2.022, 13.206], [8.826, 3.269, 17.24], [4.087, 5.429, 14.526], [2.628, 9.01, 11.266], [9.939, 9.966, 15.135], [4.256, 9.795, 15.999], [5.738, 5.6, 16.855], [0.649, 0.906, 15.459], [9.881, 3.467, 19.012], [9.948, 6.912, 19.048], [1.576, 6.856, 16.853], [7.333, 8.558, 20.572], [9.98, 8.062, 15.064], [2.319, 5.723, 14.004], [5.827, 2.186, 13.168], [8.486, 5.089, 17.289], [7.198, 6.855, 18.705], [1.996, 0.043, 18.65], [3.578, 4.325, 16.913], [7.511, 6.482, 16.764], [8.963, 10.31, 12.28], [8.72, 0.549, 13.888]]}, "run_times": ["melt and quench of 2 cells with the learned potential PET-MAD, 64 runs (180 atoms): 2,387 to 5,662 s each on 4 vCPUs (AMD EPYC, Intel Xeon).", "r²SCAN relaxation, 128 runs (180 atoms): 97 to 650 s each on 16 vCPUs (AMD EPYC, Intel Xeon).", "HSE06 single point, 4 runs (180 atoms): 464 to 600 s each on 16 vCPUs (AMD EPYC)."]}